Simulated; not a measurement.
{"formula": "RbK3In2Cl6", "space_group": "C2/m", "property": "spin–orbit splittings at the band edges", "method": {"name": "r²SCAN with spin–orbit coupling", "program": "dft", "known_error": "In our tests on 11 semiconductors with no atom heavier than tellurium, r²SCAN's split-off energies were typically 5% under the measured ones (in Carrier and Wei, arXiv:cond-mat/0403409), while its gaps are usually too narrow, and its spin splittings have had only one test against measurement (Sakano et al., arXiv:1205.3005)."}, "notes": ["The bands, and so the gap, were made self-consistent with spin–orbit coupling, with no atom moved.", "The crystal has an inversion, which with time reversal keeps every level twofold, so no band's spins are split.", "Coordinates of k are in the reciprocal axes of the conventional cell.", "The remaining notes are on the crystal's structure and ground state.", "The gap of a halide in r²SCAN+rVV10 is typically 25 to 35% too narrow, by our tests."], "structure": {"cell": {"a": 19.558, "b": 4.447, "c": 8.99, "beta": 104.33}, "sites": [["Rb", "2a", 0, 0, 0], ["K", "2c", 0, 0, 0.5], ["K", "4i", 0.333, 0, 0.1674], ["In", "4i", 0.3324, 0, 0.6652], ["Cl", "4i", 0.1654, 0, 0.5886], ["Cl", "4i", 0.1703, 0, 0.0796], ["Cl", "4i", 0.498, 0, 0.2594]], "relaxed_in": "r²SCAN+rVV10", "starting_structure": "a calculated one from the Alexandria database"}, "values": {"r²SCAN_gap_without_the_coupling_eV": 3.7, "r²SCAN_gap_with_the_coupling_eV": 3.68, "valence_top_at": "near k = (1.17, 0.38, −0.42)", "conduction_bottom_at": "near k = (0.88, 0, −0.46)", "valence_spin_splitting_meV": 0, "valence_spin_splitting_coefficient_α_eV_Å": 0, "conduction_spin_splitting_meV": 0, "conduction_spin_splitting_coefficient_α_eV_Å": 0}, "ground_state": {"method": "r²SCAN+rVV10", "program": "dft", "energy_above_hull_meV_per_atom": 64, "magnetic_order": "none"}, "notes_on_the_results": {"notes": ["Without the coupling, neither edge is a threefold level that lies clear of the other bands, so no split-off energy is given."]}, "run_times": {"this_property": ["r²SCAN single point, 2 runs (12 atoms): 13 s (24 k-points) and 28 s (120 k-points) on 4 vCPUs (Intel Xeon).", "r²SCAN single point with band energies (12 atoms, 24 k-points, bands at 66 k-points): 12 s on 16 vCPUs (Intel Xeon).", "r²SCAN single point with band energies (12 atoms, 24 k-points, bands at 29 k-points): 19 s on 4 vCPUs (Intel Xeon).", "r²SCAN+SOC single point with band energies (12 atoms, 24 k-points, with a search for the band edges over many further k-points): 22 s on 16 vCPUs (Intel Xeon).", "Together these used 13 vCPU-minutes."]}}